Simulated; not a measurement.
{"formula": "HfPd8Ga2", "space_group": "C2/m", "property": "orbital make-up of the electronic states", "method": {"name": "r²SCAN, with Löwdin's projections of the states", "program": "our DFT code", "known_error": "In our tests on 61 crystals, our DFT code and VASP agreed within 0.05 eV on a centre and 1 point on a share nine times in ten, but another choice of orbitals often changes a share by 10 to 60% of itself, and typically moves a centre by 0.1 eV, or by 0.3 for an early metal's d and 0.7 for a metal's p."}, "notes": ["Our DFT code projects the states on free atoms' orbitals, made orthogonal by Löwdin's method, and our own script averages over energy, so counts and shares are approximate.", "A shell's centre is the mean energy of the middle 80% of its filled states, over all its element's atoms, and its marks are the means around their 10% and 90% points. Its count includes its share of the bonds, so a formally empty shell has one too.", "Energies are from the Fermi level, and states are counted down to −12 eV, or −17 for Hf 5d, Ga 4s and Ga 4p. A shell may have gaps between its marks, so its centre is a mean and needn't be a level. Weight in a distant band can pull a mark far out, and the centre too.", "Densities of states are of both spins, and are converged to about 5%, except beside narrow peaks and in dips. Those at the Fermi level are averaged over about 0.1 eV, so beside a steep edge they take in its tail.", "The rest of the states lies in shells that aren't named, such as most elements' outer s, or in no orbital, as between the atoms. Most metals' empty p shells aren't projected on, so their neighbours' counts and shares take in part of that weight.", "These states are calculated without spin–orbit coupling, which would split Hf 5d."], "structure": {"cell": {"a": 13.845, "b": 4.087, "c": 6.4, "beta": 112.38}, "sites": [["Hf", "2a", 0, 0, 0], ["Pd", "4i", 0.1074, 0, 0.4658], ["Pd", "4i", 0.1785, 0, 0.9309], ["Pd", "4i", 0.3463, 0, 0.781], ["Pd", "4i", 0.462, 0, 0.2692], ["Ga", "4i", 0.2888, 0, 0.3393]], "relaxed_in": "r²SCAN", "starting_structure": "a calculated one from the Alexandria database"}, "values": {"filled_shells": {"Hf 5d": {"electrons_per_atom": 2.6, "centre_eV": -3.21, "lower_mark_eV": -5.1, "upper_mark_eV": -0.5}, "Pd 4d": {"electrons_per_atom": 9.3, "centre_eV": -3.01, "lower_mark_eV": -4.9, "upper_mark_eV": -1.2}, "Ga 4s": {"electrons_per_atom": 1.1, "centre_eV": -7.08, "lower_mark_eV": -8.9, "upper_mark_eV": -1.8}, "Ga 4p": {"electrons_per_atom": 2.1, "centre_eV": -3.8, "lower_mark_eV": -6.1, "upper_mark_eV": -0.7}}, "states_at_the_fermi_level_per_eV_per_atom": 0.43, "mean_states_per_eV_per_atom_in_ranges_from_the_fermi_level": {"−1.5 to 0 eV": 0.81, "−0.3 to 0 eV": 0.41, "0 to 0.3 eV": 0.47, "0 to 1.5 eV": 0.32}, "shares_at_the_fermi_level_percent": {"Pd 4d": 41, "Ga 4p": 17, "Hf 5d": 16, "Ga 4s": 5, "the rest": 21}, "states_at_the_fermi_level_per_eV_per_atom_of_its_element": {"Hf 5d": 0.74, "Pd 4d": 0.24, "Ga 4s": 0.12, "Ga 4p": 0.41}}, "ground_state": {"method": "r²SCAN", "program": "our DFT code", "energy_above_hull_meV_per_atom": 77, "magnetic_order": "none"}, "notes_on_the_results": {"notes": ["Within 1.5 eV of the Fermi level the density of states, per eV and atom and averaged over about 0.1 eV, is highest (1.56) at the lower end of that range. Within 1.5 eV of the Fermi level it is lowest (0.23) at +1.35 eV."]}, "run_times": {"this_property": ["Our DFT code, r²SCAN single point with density of states (11 atoms, 486 k-points, 3,179-point k-mesh for the density of states): 1.9 min on 16 vCPUs (Intel Xeon)."]}}